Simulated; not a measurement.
{"formula": "Li3Ta7O19", "space_group": "P6_3/m", "property": "large polarons", "method": {"name": "r²SCAN, by Fröhlich's model and Feynman's solution of it, from the band masses, the Born charges and the vibrations at Γ", "program": "dft", "known_error": "In our tests on six simple semiconductors and halides, the electrons' coupling lay within 20% of the value that follows from measurements in five (listed by Devreese, arXiv:cond-mat/0004497) and was half of it in CuCl (whose measured phonon we took from memory), and holes, edges of d or f bands and compounds of Pb, Bi or Po weren't tested."}, "notes": ["The values leave out spin–orbit coupling.", "The remaining notes are on the crystal's structure and ground state.", "In a wide-gap oxide of Ti, V, Nb, Ta, Mo or W, the gap in r²SCAN is typically 0 to 15% below the measured edge of absorption, by our tests."], "values": {"electron_frohlich_coupling": null, "electron_polaron_binding_meV": null, "electron_polaron_mass_m_e": null, "hole_frohlich_coupling": null, "hole_polaron_binding_meV": null, "hole_polaron_mass_m_e": null, "mean_longitudinal_polar_phonon_meV": null}, "structure": {"cell": {"a": 6.243, "c": 19.921}, "sites": [["Li", "6g", 0.5, 0, 0], ["Ta", "2b", 0, 0, 0], ["Ta", "12i", 0.0289, 0.3341, 0.155], ["O", "4e", 0, 0, 0.1639], ["O", "4f", "1/3", "2/3", 0.1407], ["O", "6h", 0.0708, 0.3627, 0.25], ["O", "12i", 0.0558, 0.2903, 0.0547], ["O", "12i", 0.088, 0.4217, 0.6496]], "relaxed_in": "r²SCAN", "starting_structure": "a calculated one from the Materials Project"}, "ground_state": {"method": "r²SCAN", "program": "dft", "energy_above_hull_meV_per_atom": 66, "magnetic_order": "none"}, "notes_on_the_results": {"notes": ["A vibration at Γ is imaginary, at 209i cm⁻¹, so the crystal would distort. That vibration's kinetic energy is 89% Li. The model can't be solved with that vibration. ε∞, which doesn't depend on the vibrations, is 4.96."]}, "run_times": {"this_property": ["r²SCAN DFPT Γ-point phonons, permittivity and Born charges with their ground state (58 atoms, 32 k-points, further k-points of its own for the field's response): 4.6 min on 16 vCPUs (AMD EPYC).", "r²SCAN single point with band energies, 5 runs (58 atoms, 32 k-points): from 15 s (bands at 33 k-points) to 59 s (bands at 49 k-points) on 16 vCPUs, summing to 3.2 min.", "Together these used 2.1 vCPU-hours."]}}